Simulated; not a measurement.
{"formula": "Sr2Pd3Cu", "space_group": "R-3m", "property": "optical response and colour of a metal", "method": {"name": "r²SCAN", "program": "dft", "known_error": "In our tests on 21 metals, its reflectance near 633 nm missed the measured one by 4 percentage points in the median, but by 19 to 28 in copper, TiN and AuAl₂, and in an earlier test by 38 in VN."}, "notes": ["The spectrum is that of independent particles, without local fields or spin–orbit coupling. The free electrons' damping isn't calculated, but taken as 0.1 eV. The transitions between bands are smeared by 0.1 eV, and their lifetimes, which would smooth peaks and dips, are left out.", "A reflectance is a flat surface's at normal incidence, and the colour is that of its mirror reflection in daylight. They and ε are means over polarisations. The film is free-standing and has that mean ε, and the sunlight is AM1.5G. The sphere is far smaller than the wavelength, and a value for a range is a mean over photon energy. The dip is the lowest clear local minimum from 390 to 750 nm, and its place is only rough.", "The lowest plasmon is taken as the first energy at which ε₁ rises through zero with an ε₂ under 2, or under 5 if that zero is sharp. The strongest peak of energy loss can lie far higher."], "caution": "The crystal's structure or ground state is in some doubt; see the notes after the results.", "structure": {"cell": {"a": 5.65, "c": 12.867}, "sites": [["Sr", "6c", 0, 0, 0.373], ["Pd", "9d", 0.5, 0, 0.5], ["Cu", "3a", 0, 0, 0]], "relaxed_in": "r²SCAN", "starting_structure": "a guess, made by putting other elements into another crystal's structure, and relaxing or resizing it with learned potentials"}, "values": {"unscreened_plasma_energy_of_free_electrons_eV": 3.91, "least_unscreened_plasma_energy_over_polarisations_eV": 3.77, "polarisation_of_plasmon_and_onset": "none, as they are those of the mean ε", "lowest_plasmon_eV": 7.86, "interband_onset_eV": null, "reflectance_percent": {"450 nm": 49, "550 nm": 56, "633 nm": 54, "650 nm": 52}, "permittivity_at_633_nm": {"ε1": 1.2, "ε2": 21}, "dip_in_reflectance": {"wavelength_nm": 720, "reflectance_percent": 48}, "interband_ε2": {"0.5 eV": 18, "0.75 eV": 25, "1 eV": 30, "1.25 eV": 27, "1.5 eV": 18, "2 eV": 21, "3 eV": 9.8, "5 eV": 6.2}, "colour_CIELAB": {"L*": 79, "a*": -3, "b*": 6, "C*": 6}, "sunlight_absorbed_by_an_opaque_piece_percent": 45, "daylight_through_a_10_nm_film_percent": 26, "width_of_hyperbolic_range_eV": 0.0, "absorption_of_a_small_sphere_in_water_um2_per_um3": {"400 to 700 nm": 20, "700 to 1350 nm": 6.5}, "mean_interband_ε2_from_800_to_2500_nm": 25}, "ground_state": {"method": "r²SCAN", "program": "dft", "energy_above_hull_meV_per_atom": 0, "magnetic_order": "none"}, "notes_on_the_results": {"notes": ["The free electrons' plasma energy is 3.91 eV (3.8 across c and 4.2 along c). The mean ε₁ first rises through zero at 0.77 eV, but with an ε₂ of 28 that is too damped to count as a plasmon. The lowest zero that is sharp, or has little loss, is the plasmon at 7.86 eV. By axis, the lowest plasmons are: 7.75 eV (a zero at 0.68 eV is too damped) across c and none under 8 eV (a zero at 0.86 eV is too damped) along c.", "Up to 8 eV, the mean ε₂ of the transitions between bands has local peaks of 31 at 1.1 eV and 21 at 2.0 eV. It is already over 1 at 0.3 eV, the lowest energy that is looked at, so no onset is given. A clear window, in which it stays under 1 just above the plasmon, is looked for only where the plasmon lies under 5 eV.", "At 633 nm, by axis, ε is −0.75 + 22i across c and 5.1 + 18i along c. Depending on the polarisation, it reflects 56% across c and 48% along c, a contrast of 8 points.", "The absorption of a small sphere of it in water has no strong, clear peak between 0.5 and 5 eV, but rises to 79 μm² per μm³ by 5 eV. The sphere's plasmon needs ε₁ near −3.5 and a small ε₂.", "From 1.05 eV to 1.31 eV, ε₁ is negative for one polarisation and positive for another, and that is the widest of several such stretches. But to count as hyperbolic it has to be larger in size than ε₂ in both, and no such range is 0.05 eV wide. Within that stretch it comes nearest at 1.11 eV, where ε is 4.6 + 31i across c and −5.6 + 33i along c.", "The remaining notes are on the crystal's structure and ground state.", "Learned potentials relaxed some other structures of this formula and put them higher, and DFT didn't calculate them, so one may still be lower."]}, "run_times": {"this_property": ["r²SCAN single point with independent-particle optics (6 atoms, 8×8×8 k-mesh, 60 empty bands, k·p interpolation between the k-points): 3.5 min on 4 vCPUs (AMD EPYC)."]}}